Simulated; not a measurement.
{"formula": "Cs2In2(Te4O10)(TeO3)2", "space_group": "P-1", "property": "large polarons", "method": {"name": "r²SCAN, by Fröhlich's model and Feynman's solution of it, from the band masses, the Born charges and the vibrations at Γ", "program": "dft", "known_error": "In our tests on six simple semiconductors and halides, the electrons' coupling lay within 20% of the value that follows from measurements in five (listed by Devreese, arXiv:cond-mat/0004497) and was half of it in CuCl (whose measured phonon we took from memory), and holes, edges of d or f bands and compounds of Pb, Bi or Po weren't tested."}, "notes": ["Spin–orbit coupling is left out. Where an edge is made of the levels of In or Te, other than s levels, it can change that carrier's mass severalfold, and the other values change with the mass.", "Masses are in electron masses, at the polar phonons' energy from each band edge, and α is the Fröhlich coupling. The model leaves out short-range forces, which can trap a carrier whatever its α.", "Here k is in the reciprocal vectors of the cell that is given.", "The remaining notes are on the crystal's structure and ground state.", "The gap in r²SCAN is typically 20 to 30% too narrow, by our tests."], "structure": {"cell": {"a": 5.831, "b": 7.849, "c": 11.349, "alpha": 79.27, "beta": 89.44, "gamma": 70.03}, "sites": [["Cs", "2i", 0.1743, 0.6128, 0.3385], ["In", "1a", 0, 0, 0], ["In", "1f", 0.5, 0, 0.5], ["Te", "2i", 0.0721, 0.8276, 0.6524], ["Te", "2i", 0.2191, 0.5136, 0.9206], ["Te", "2i", 0.4856, 0.0227, 0.1655], ["O", "2i", 0.1108, 0.4708, 0.1016], ["O", "2i", 0.1683, 0.222, 0.4278], ["O", "2i", 0.1724, 0.7611, 0.9194], ["O", "2i", 0.2278, 0.5778, 0.7341], ["O", "2i", 0.2413, 0.127, 0.9025], ["O", "2i", 0.2761, 0.8928, 0.1477], ["O", "2i", 0.2884, 0.8168, 0.5296], ["O", "2i", 0.4076, 0.0775, 0.6733]], "relaxed_in": "r²SCAN", "starting_structure": "a measured one from the Crystallography Open Database"}, "values": {"electron_frohlich_coupling": 7.32, "electron_polaron_binding_meV": null, "electron_polaron_mass_m_e": null, "hole_frohlich_coupling": 6.39, "hole_polaron_binding_meV": null, "hole_polaron_mass_m_e": null, "mean_longitudinal_polar_phonon_meV": 39}, "ground_state": {"method": "r²SCAN", "program": "dft", "energy_above_hull_meV_per_atom": 0, "magnetic_order": "none"}, "notes_on_the_results": {"notes": ["ε∞ is 3.51 and ε₀ is 9.44, and 1/ε∞ − 1/ε₀, as a mean over directions, is 0.177. The longitudinal polar modes that screen most lie between 10 and 96 meV. One mean stands for them only roughly.", "Electrons, at a point near k = (0.5, 0.3, 0.33): the conductivity mass is 3.7, and α uses ⟨√m⟩² = 4.2. Summed over the polar modes, α is 7.32, and with a mean phonon of 39 meV the length √(ħ/2mω) is 4.8 Å. The polaron is bound by 338 meV, and its mass is 130. With the band's anisotropy, the coupling adds to the polaron's mass, to first order, as α = 10.24 would in a round band. By direction and band, the masses run from about 1.6 to 18 or more, so one mass stands for them only roughly. The polaron's binding and mass count as no value, since so strongly coupled a carrier may well trap itself and hop, which a large polaron's model doesn't describe.", "Holes, at a point near k = (0.22, 0.54, 0.47): the conductivity mass is 3.3, and α uses ⟨√m⟩² = 3.1. Summed over the polar modes, α is 6.39, and with a mean phonon of 39 meV the length √(ħ/2mω) is 5.7 Å. The polaron is bound by 279 meV, and its mass is 47. With the band's anisotropy, the coupling adds to the polaron's mass, to first order, as α = 8.68 would in a round band. By direction and band, the masses run from about 1.3 to 9.3 or more, so one mass stands for them only roughly. The polaron's binding and mass count as no value, since so strongly coupled a carrier may well trap itself and hop, which a large polaron's model doesn't describe.", "Each band within 0.12 eV of an edge is calculated out to 0.4 Å⁻¹ from it, and interpolated smoothly between the calculated directions. The conductivity mass is from the carriers' mean squared speed in those bands, by Boltzmann's weights. Their kT is set to two fifths of the phonons' energy, so that a parabolic band's current would be carried at that energy.", "For the coupling and the range of masses, a band is taken as a parabola in each direction, which understates α and the polaron's mass where it flattens further out. Where it doesn't reach the phonons' energy, the parabola is fitted where it comes nearest to that, and is rough. In the coupling, a split-off band counts by its Boltzmann factor at 300 K, or is left out if it's over 0.04 eV away and flat in some direction. A polaron's mass is the conductivity mass times the factor that Feynman's whole solution gives for the ellipsoid that best fits its band."]}, "run_times": {"this_property": ["r²SCAN DFPT Γ-point phonons, permittivity and Born charges with their ground state (26 atoms, 24 k-points, further k-points of its own for the field's response): 2.9 min on 16 vCPUs (Intel Xeon).", "r²SCAN single point with band energies, 2 runs (26 atoms, 24 k-points): 37 s (bands at 393 k-points) and 73 s (bands at 392 k-points) on 16 vCPUs.", "r²SCAN single point with band energies (26 atoms, 24 k-points, bands at 1 k-point): 16 s on 16 vCPUs (Intel Xeon).", "Together these used 80 vCPU-minutes."]}}